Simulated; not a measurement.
{"formula": "Ce2US5", "space_group": "Pnma", "property": "a calculation that gave no result", "of": {"calculation": "an absorption spectrum", "settings": {"gap": "HSE06", "wavelength": 589, "thickness": 500}}, "method": {"name": "an absorption spectrum, for the crystal as relaxed in r²SCAN", "program": "dft"}, "notes": ["The remaining notes are on the crystal's structure and ground state.", "r²SCAN leaves the 4f electron of trivalent Ce at the Fermi level, which can make an insulator a metal. A partly filled 4f shell has several states in r²SCAN, and a calculation can end in one that is up to 0.1 eV per atom above the lowest.", "A partly filled 5f shell has several states in r²SCAN, and a calculation can end in one that is up to 0.1 eV per atom above the lowest, with another gap and another ranking of the magnetic orders.", "The ground state's moments on uranium are the spins alone, without the orbital moments that spin–orbit coupling brings. The real moments on uranium, and their order, may be quite different, or they may vanish.", "Beside the open 4f shell of trivalent Ce, Eu or Yb, the gap in r²SCAN usually opens at the 4f levels, and was 4 to 8 times too narrow in our tests on five oxides.", "With spin–orbit coupling a gap in r²SCAN is usually too narrow, so it needn't be nearer the real one than the gap without.", "r²SCAN can choose the wrong magnetic order, or give one to a crystal that really has none."], "structure": {"cell": {"a": 11.921, "b": 8.212, "c": 7.551}, "sites": [["Ce", "8d", 0.1759, 0.0004, 0.0267], ["U", "4c", 0.009, 0.25, 0.5707], ["S", "4c", 0.0005, 0.25, 0.9554], ["S", "4c", 0.1873, 0.25, 0.3342], ["S", "4c", 0.2856, 0.25, 0.8076], ["S", "8d", 0.0938, 0.5397, 0.6633]], "relaxed_in": "r²SCAN", "starting_structure": "a calculated one from the Materials Project"}, "ground_state": {"method": "r²SCAN", "program": "dft", "energy_above_hull_meV_per_atom": 0, "magnetic_order": "ferromagnetic"}, "notes_on_the_results": {"notes": ["The electrons settled in another state when the spectrum was calculated."]}, "run_times": {"this_calculation": ["r²SCAN single point with independent-particle optics (32 atoms, 72 k-points, 281 empty bands, k·p interpolation between the k-points, spin-polarised): 52 min on 32 vCPUs (Intel Xeon)."]}}